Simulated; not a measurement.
{"formula": "CaCuW2O8", "space_group": "P-1", "property": "relaxed structure and formation energy", "method": {"name": "r²SCAN+U (U = 3 eV on Cu and 3 eV on W)", "program": "dft", "known_error": "On oxides, oxysalts and halides of mono- and divalent Cu in our tests, each left out of the fit of its elements' energies, it missed measured formation enthalpies by 0.02 eV per atom on average. Its competing phases and elements may have used any of our builds. Put on one zero, their energies agreed within 0.13 meV per atom in nine of ten, but about one magnetic run in fifty ended in another state."}, "notes": ["A learned potential took the relaxation's first steps, and DFT finished it. No distortion of lower symmetry was looked for, except any that an order of spins or orbitals brings, so the crystal may be unstable against one.", "The values with spin–orbit coupling rest on a further run, with no atom moved and the spins started along c. All the others leave it out.", "The hull is built from a list of measured and predicted phases of these elements, in the same method. Most of those were relaxed by a learned potential and then loosely by DFT, which in a few left the potential's cell as it was.", "The energies of the metals with a U, and of O₂, F₂ and Cl₂, each have a shift that is fitted to measured formation enthalpies.", "A label such as O1 counts that element's sites, in the structure's order.", "The formation energy is relative to fcc Ca, Cu's fitted energy, W's fitted energy and O₂'s fitted energy.", "Our list of phases has no other structure of this formula, so none was compared.", "Its gap is called direct or indirect in the zone of the magnetic cell, which is twice as large as the crystal's primitive cell and folds its bands.", "The formation energy isn't corrected for spin–orbit coupling.", "In our tests on ten oxides and oxychlorides of divalent Cu, the gap in r²SCAN with a U missed measured ones by 0.4 eV on average, and was from 1.0 too narrow to 0.4 too wide.", "r²SCAN+U can choose the wrong magnetic order, or give one to a crystal that really has none."], "caution": "Some of these results are doubtful; see the notes after them.", "structure": {"cell": {"a": 4.867, "b": 5.945, "c": 6.105, "alpha": 68.47, "beta": 88.54, "gamma": 67.98}, "sites": [["Ca", "1a", 0, 0, 0], ["Cu", "1f", 0.5, 0, 0.5], ["W", "2i", 0.2449, 0.5191, 0.6725], ["O", "2i", 0.161, 0.2985, 0.4873], ["O", "2i", 0.2023, 0.3034, 0.9446], ["O", "2i", 0.2851, 0.7813, 0.7332], ["O", "2i", 0.3571, 0.6995, 0.3235]], "relaxed_in": "r²SCAN+U (U = 3 eV on Cu and 3 eV on W)", "before_relaxation": {"source": "a calculated one from the Alexandria database", "space_group": "P-1", "cell": {"a": 4.966, "b": 6.031, "c": 6.255, "alpha": 67.95, "beta": 87.99, "gamma": 67.96}, "sites": [["Ca", "1a", 0, 0, 0], ["Cu", "1f", 0.5, 0, 0.5], ["W", "2i", 0.2431, 0.5214, 0.6642], ["O", "2i", 0.1655, 0.2972, 0.4891], ["O", "2i", 0.1988, 0.3042, 0.9385], ["O", "2i", 0.2806, 0.7855, 0.7276], ["O", "2i", 0.3526, 0.6972, 0.3221]]}}, "values": {"formation_energy_eV_per_atom": -2.243, "energy_above_hull_meV_per_atom": 36, "band_gap_eV": 2.14, "gap_is_direct": false, "least_direct_gap_eV": 2.3, "density_g_per_cm3": 6.59, "volume_Å3_per_atom": 12.59, "magnetic_order": "antiferromagnetic", "kind_of_order_is_decided_in_this_method": true, "net_moment_μB_per_formula_unit": 0.0, "band_gap_with_spin_orbit_eV": 2.13, "dimensions_of_bonding": 3, "is_polar": false, "nearest_neighbours_Å": {"W–O": 1.75, "Cu–O": 1.89, "Ca–O": 2.28}, "neighbours": {"Ca": "6 O (2 at 2.28, 2 at 2.32 and 2 at 2.52 Å) [CaO₆ octahedron, uneven bonds, angles 81 to 99°; 2 more O at 3.23 Å]", "Cu": "6 O (2 at 1.89, 2 at 2.10 and 2 at 2.69 Å)", "W": "6 O at 1.75 to 2.17 Å [WO₆ octahedron, uneven bonds, angles 71 to 106°]", "O1": "1 Cu at 1.89 Å and 2 W at 1.93 and 2.16 Å", "O2": "1 W at 1.75 Å and 1 Ca at 2.28 Å", "O3": "1 W at 1.81 Å, 1 Cu at 2.10 Å (W–O–Cu 118°) and 1 Ca at 2.52 Å", "O4": "2 W at 1.88 and 2.17 Å, 1 Ca at 2.32 Å and 1 Cu at 2.69 Å"}, "shortest_distances_of_other_pairs_Å": {"W–W": 3.21, "Cu–W": 3.35, "Ca–W": 3.61, "Ca–Cu": 3.85}, "lowest_mixture_of_other_formulas": [{"formula": "CaWO4", "space_group": "I4_1/a", "share_of_atoms": 0.5, "formation_energy_eV_per_atom": -2.815, "structure_is_from": "the Materials Project"}, {"formula": "CuWO4", "space_group": "P-1", "share_of_atoms": 0.5, "formation_energy_eV_per_atom": -1.744, "structure_is_from": "the Materials Project"}], "energy_above_that_mixture_meV_per_atom": 36}, "notes_on_the_results": {"notes": ["Through its 6 O, Ca shares corners with 4 Cu and 8 W. Through its 6 O, Cu shares edges with 4 W, and corners with 4 Ca and 2 W. Through its 6 O, W shares edges with 2 Cu and 2 W, and corners with 4 Ca and 1 Cu.", "Occupations of the d shells' natural orbitals, out of 1 for each spin, with U = 3 eV on Cu and 3 eV on W: Cu, majority 1.00 × 2, 0.99 × 2, 0.98 and minority 1.00 × 2, 0.99 × 2, 0.32; W, 0.39, 0.38, 0.35, 0.34, 0.33 in both spins.", "The electrons with a U may settle in several states, and this is the lowest that a search found in this cell."]}, "run_times": {"relaxation_and_ground_state": ["The learned potential PET-MAD, first guess at the structure, which DFT may not use (12 atoms): 15 s on 4 vCPUs (AMD EPYC).", "r²SCAN+U single point, 7 runs: from 10 s (12 atoms, 64 k-points, light settings) to 23 s (24 atoms, 18 k-points, spin-polarised, light settings) on 4 vCPUs (AMD EPYC), summing to 2.0 min.", "r²SCAN+U single point, 9 runs (spin-polarised): from 11 s (24 atoms, 32 k-points, light settings) to 26 s (24 atoms, 144 k-points) on 16 vCPUs (AMD EPYC), summing to 2.4 min.", "r²SCAN+U search for the lowest filling of the orbitals, 2 runs (spin-polarised, light settings): 18 s (24 atoms, 12 k-points) and 21 s (12 atoms, 18 k-points) on 4 vCPUs (AMD EPYC).", "r²SCAN+U relaxation (12 atoms, 64 k-points, spin-polarised, 7 steps): 19 s on 16 vCPUs (AMD EPYC).", "r²SCAN+U single point with band energies, 4 runs (24 atoms, spin-polarised): from 14 s (24 k-points, bands at 13 k-points) to 48 s (144 k-points, bands at 115 k-points) on 16 vCPUs (AMD EPYC), summing to 2.0 min.", "r²SCAN+U+SOC single point with band energies (24 atoms, 24 k-points, bands at 13 k-points): 40 s on 16 vCPUs (AMD EPYC).", "Together these used 98 vCPU-minutes."]}}